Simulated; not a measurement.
{"formula": "TiSi", "space_group": "Pnma", "property": "barrier to an atom's migration", "of": {"atom": "Si", "mechanism": "interstitial", "path": "the easiest that leads in all three directions"}, "method": {"name": "r²SCAN in a supercell, on paths from nudged elastic bands in the learned potential PET-OMat", "program": "The DFT code, with UPET 0.3.1 and ASE 3.30 for the paths"}, "notes": ["The barrier is the least energy, above the lowest form of one isolated interstitial, at which the hops that were found join into one network in three directions. The energy to make the interstitial, its binding to other defects, and zero-point motion are left out.", "Each energy has its own size correction, for the strain between the defect and its periodic copies, which the potential finds in a cell of 256 atoms.", "Within one search, any second potential only recalculates the energies, with no atom moved, and its figures aren't given here.", "The search follows a limited number of forms and hops, and can miss a lower path.", "Fixed settings of the search for hops, unless a run says otherwise: BFGS relaxes the defect's forms to 0.015 eV/Å or for 150 steps, whichever comes first. A band starts with 5 to 9 images between its ends, and has springs of 1 eV/Å² and the improved tangent. FIRE moves it to 0.3 eV/Å or for 25 steps, and then, with its top image climbing and looser limits for the others, to 0.04 eV/Å or for 80 steps. A band that passes a resting place is split there. A top image that hasn't settled is then moved on its own, by BFGS. A hop is given up if its ends relax to other places, if over 0.12 eV/Å is left on its top image, or if an atom jumps over 2.2 Å between images. In a larger cell BFGS relaxes each form and saddle to 0.01 eV/Å or for 110 steps, with a saddle kept from moving along its band. Any band still running 120 minutes into the search is stopped, and so is any relaxation at 180 minutes.", "Fixed settings of DFT's correction of a hop: it takes up to 10 quasi-Newton steps, which start from the potential's force constants and move no atom over 0.2 Å. They end once the next is predicted to change the energy by under 0.02 eV, or 0.06 after the last that is allowed, and that change is added. A saddle whose first forces reach 0.15 eV/Å (rms) is also tested by a step off it."], "caution": "Some of these results are doubtful; see the notes after them.", "structure": {"cell": {"a": 6.513, "b": 3.628, "c": 4.99}, "sites": [["Ti", "4c", 0.1759, 0.25, 0.1282], ["Si", "4c", 0.044, 0.25, 0.6449]], "relaxed_in": "r²SCAN", "starting_structure": "a calculated one from the Materials Project"}, "values": {"barrier_in_all_three_directions_eV": 1.61, "hops_calculated_in_DFT": [{"between": "two like interstitial sites", "length_Å": 2.59, "saddle_above_the_lowest_form_eV": 1.61}], "neighbours_of_the_moving_atom": {"at_the_limiting_saddle": "2 Ti at 2.18 Å and 2 Si at 2.22 Å", "nearest_other_atom_there": "Ti at 2.85 Å", "nearest_Ti_there_had_they_not_moved": "1.60 Å"}, "size_correction_in_the_barrier_eV": -0.27, "by_the_learned_potential_alone": {"barrier_in_all_three_directions_eV": 1.55, "energies_along_the_limiting_hop_without_size_correction_eV": [0.0, 0.63, 1.5, 1.82, 1.5, 0.62, 0.01], "limiting_hop_bows_by_Å": 0.0}}, "ground_state": {"method": "r²SCAN", "program": "dft", "energy_above_hull_meV_per_atom": 0, "magnetic_order": "none"}, "notes_on_the_results": {"notes": ["The supercell has 64 atoms and repeats every 10.0 Å, with the crystal's lattice held. The interstitial is neutral, since the crystal is a metal. PET-MAD was tried first, but didn't reach the saddle of a hop that might decide the barrier.", "The potential's own values, the hops' lengths and the size corrections come from structures that the learned potential PET-OMat relaxed and DFT didn't. The potential was trained on PBE.", "As the potential relaxes it, without DFT, the interstitial is at (0.36, 0.25, 0.46), with 4 Ti at 2.33 Å and 4 Si at 2.34 to 2.46 Å.", "The path also needs 1 other kind of hop, with a lower saddle, which this calculation left to the potential.", "On the potential's interstitial and saddle, r²SCAN found forces of 0.09 eV/Å (rms). Relaxing them in r²SCAN moved atoms by up to 0.09 Å. That took 1 step for the interstitial and 1 step for the saddle.", "The easiest path, which crosses the crystal along a, takes 0.71 eV, by a calculation that rests partly on structures which only the potential relaxed."]}, "run_times": {"this_property": ["The learned potential PET-MAD, relaxations and nudged elastic bands for an interstitial's hops (65 atoms, at least 9 paths, minima and saddles relaxed again with 257 atoms): 19 min on 16 vCPUs (AMD EPYC).", "The learned potential PET-OMat, relaxations and nudged elastic bands for an interstitial's hops (65 atoms, at least 14 paths, minima and saddles relaxed again with 257 atoms): 15 min on 16 vCPUs (AMD EPYC).", "The learned potential PET-OMat, finite-difference Hessian to precondition DFT's steps, 2 runs (65 atoms): 33 to 66 s each on 4 vCPUs (AMD EPYC).", "r²SCAN single point, 4 runs (65 atoms, 72 k-points): 2.3 to 5.0 min each on 16 vCPUs, summing to 12 min.", "Together these used 12 vCPU-hours."]}}